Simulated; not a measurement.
{"formula": "ScFe3B4", "space_group": "Cmcm", "property": "relaxed structure and formation energy", "method": {"name": "r²SCAN", "program": "dft", "known_error": "On magnetic metals in our tests, it missed measured formation enthalpies by 0.08 eV per atom and volumes by 2% on average. Its competing phases and elements may have used any of our builds. Put on one zero, their energies agreed within 0.13 meV per atom in nine of ten, but about one magnetic run in fifty ended in another state."}, "notes": ["A learned potential took the relaxation's first steps, and DFT finished it. No distortion of lower symmetry was looked for, except any that an order of spins or orbitals brings, so the crystal may be unstable against one.", "The hull is built from a list of measured and predicted phases of these elements, in the same method. Most of those were relaxed by a learned potential and then loosely by DFT, which in a few left the potential's cell as it was.", "In our tests the cohesive energies of 22 transition metals missed by 0.4 eV per atom on average, and a compound carries its elements' errors in proportion.", "The states at the Fermi level are averaged over about 0.1 eV.", "A label such as Fe1 counts that element's sites, in the structure's order.", "The formation energy is relative to hcp Sc (ferromagnetic in r²SCAN, unlike the real metal; the moments lower that metal by about 40 meV per Sc atom), ferromagnetic bcc Fe and α-rhombohedral B.", "Our list of phases has no other structure of this formula, so none was compared.", "r²SCAN puts the magnetic metals Cr, Fe and Co too low in energy beside many of their compounds, so one that has been made can seem unstable, most of all where that element is among its competing phases. In our tests, the formation energies of CoSb, Co₂P, Zr₂Co, HfCo₂, FeGe, FeSi and Cr₃Si lay about 0.1 to 0.2 eV per atom above measured ones, but those of Pt's alloys with Cr or Fe (CrPt₃, FePt, FePt₃ and Fe₃Pt) lay about as far below.", "r²SCAN can give a metal moments that are too large, or that the real one lacks, and can choose the wrong order."], "structure": {"cell": {"a": 2.945, "b": 10.803, "c": 9.001}, "sites": [["Sc", "4a", 0, 0, 0], ["Fe", "4c", 0, 0.5022, 0.25], ["Fe", "8f", 0, 0.2869, 0.6077], ["B", "4c", 0, 0.1376, 0.25], ["B", "4c", 0, 0.8657, 0.25], ["B", "8f", 0, 0.3443, 0.118]], "relaxed_in": "r²SCAN", "before_relaxation": {"source": "a guess, made by putting other elements into another crystal's structure, and relaxing or resizing it with learned potentials", "space_group": "Cmcm", "cell": {"a": 2.866, "b": 10.843, "c": 9.064}, "sites": [["Sc", "4a", 0, 0, 0], ["Fe", "4c", 0, 0.4985, 0.25], ["Fe", "8f", 0, 0.2914, 0.6083], ["B", "4c", 0, 0.1372, 0.25], ["B", "4c", 0, 0.86, 0.25], ["B", "8f", 0, 0.342, 0.1143]]}}, "values": {"formation_energy_eV_per_atom": -0.316, "energy_above_hull_meV_per_atom": 205, "cohesive_energy_eV_per_atom": 5.66, "band_gap_eV": 0.0, "states_at_fermi_level_per_eV_per_atom": 0.29, "unenhanced_sommerfeld_coefficient_mJ_per_K2_per_mol_of_atoms": 0.68, "density_g_per_cm3": 5.93, "volume_Å3_per_atom": 8.95, "magnetic_order": "antiferromagnetic", "kind_of_order_is_decided_in_this_method": true, "net_moment_μB_per_formula_unit": 0.0, "dimensions_of_bonding": 3, "is_polar": false, "nearest_neighbours_Å": {"B–B": 1.91, "Fe–B": 2.05, "Sc–B": 2.47}, "neighbours": {"Sc": "8 B (4 at 2.47, 2 at 2.68 and 2 at 2.70 Å), 10 Fe (4 at 2.69, 4 at 2.90 and 2 at 3.25 Å) and 2 Sc at 2.95 Å", "Fe1": "6 B at 2.08 Å, 2 Fe at 2.61 Å and 4 Sc at 2.69 Å", "Fe2": "6 B (2 at 2.05, 1 at 2.09 and 3 at 2.12 Å), 4 Fe (3 at 2.56 and 1 at 2.61 Å) and 3 Sc (2 at 2.90 and 1 at 3.25 Å) [2 more Fe at 2.95 Å]", "B1": "6 Fe (2 at 2.08 and 4 at 2.12 Å) and 2 Sc at 2.70 Å", "B2": "4 B at 1.91 Å, 4 Fe (2 at 2.08 and 2 at 2.09 Å) and 2 Sc at 2.68 Å", "B3": "2 B at 1.91 Å, 4 Fe (2 at 2.05, 1 at 2.08 and 1 at 2.12 Å) and 2 Sc at 2.47 Å"}, "lowest_mixture_of_other_formulas": [{"formula": "Sc2FeB6", "space_group": "Pbam", "share_of_atoms": 0.562, "formation_energy_eV_per_atom": -0.764, "structure_is_from": "OQMD"}, {"formula": "Fe2B", "space_group": "I4/mcm", "share_of_atoms": 0.375, "formation_energy_eV_per_atom": -0.243, "structure_is_from": "the Materials Project"}, {"formula": "Fe", "share_of_atoms": 0.062}], "energy_above_that_mixture_meV_per_atom": 205}, "notes_on_the_results": {"notes": ["The relaxed crystal is itself among the listed phases, one built by analogy with a form of ScOs₃B₄.", "It has no gap, as the valence and conduction bands overlap, by at least 0.68 eV."]}, "run_times": {"relaxation_and_ground_state": ["The learned potential PET-OMat, first guess at the structure, which DFT may not use (16 atoms): 8 s on 4 vCPUs (AMD EPYC).", "r²SCAN single point (16 atoms, 80 k-points, spin-polarised): 80 s on 4 vCPUs (Intel Xeon).", "r²SCAN single point, 5 runs (spin-polarised, light settings): from 64 s (32 atoms, 240 k-points) to 5.3 min (16 atoms, 432 k-points) on 16 vCPUs (Intel Xeon), summing to 10 min.", "r²SCAN single point (32 atoms, 160 k-points, spin-polarised, light settings): 7.1 min on 32 vCPUs (Intel Xeon).", "r²SCAN relaxation, 4 runs (spin-polarised): from 21 s (16 atoms, 324 k-points, 8 steps) to 99 s (32 atoms, 144 k-points, 7 steps) on 16 vCPUs, summing to 3.8 min.", "r²SCAN single point (16 atoms, 432 k-points, light settings): 12 s on 4 vCPUs (Intel Xeon).", "r²SCAN single point, 27 runs (spin-polarised): from 8 s (16 atoms, 480 k-points, light settings) to 1.9 min (16 atoms, 648 k-points) on 16 vCPUs, summing to 17 min.", "r²SCAN single point, with its SCF unconverged (32 atoms, 160 k-points, spin-polarised, light settings): 10 min on 16 vCPUs (Intel Xeon).", "r²SCAN single point with band energies, 2 runs (16 atoms, 648 k-points, spin-polarised): 53 s (bands at 21 k-points) and 1.7 min (bands at 389 k-points) on 16 vCPUs (Intel Xeon).", "Together these used 15 vCPU-hours."]}}